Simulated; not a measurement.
{"formula": "Sr2YMg9", "space_group": "R-3m", "property": "relaxed structure and formation energy", "method": {"name": "r²SCAN", "program": "dft", "known_error": "On alloys and other crystals with few anions or none in our tests, it missed measured formation enthalpies by 0.05 eV per atom and volumes by 1.5% on average. Its competing phases and elements may have used any of our builds. Put on one zero, their energies agreed within 0.13 meV per atom in nine of ten, but about one magnetic run in fifty ended in another state."}, "notes": ["A learned potential took the relaxation's first steps, and DFT finished it. No distortion of lower symmetry was looked for, except any that an order of spins or orbitals brings, so the crystal may be unstable against one.", "The hull is built from a list of measured and predicted phases of these elements, in the same method. Most of those were relaxed by a learned potential and then loosely by DFT, which in a few left the potential's cell as it was.", "In our tests the cohesive energies of 22 transition metals missed by 0.4 eV per atom on average, and a compound carries its elements' errors in proportion.", "The states at the Fermi level are averaged over about 0.1 eV.", "A label such as Mg1 counts that element's sites, in the structure's order.", "The formation energy is relative to fcc Sr (ferromagnetic in r²SCAN, unlike the real metal; the moments lower that metal by about 8 meV per Sr atom), hcp Y (ferromagnetic in r²SCAN, unlike the real metal; the moments lower that metal by about 40 meV per Y atom) and hcp Mg.", "Our list of phases has no other structure of this formula, so none was compared."], "values": {"formation_energy_eV_per_atom": -0.044, "energy_above_hull_meV_per_atom": 50, "cohesive_energy_eV_per_atom": 1.97, "band_gap_eV": 0.0, "states_at_fermi_level_per_eV_per_atom": 0.65, "unenhanced_sommerfeld_coefficient_mJ_per_K2_per_mol_of_atoms": 1.52, "density_g_per_cm3": 2.39, "volume_Å3_per_atom": 27.97, "magnetic_order": "none", "dimensions_of_bonding": 3, "is_polar": false, "nearest_neighbours_Å": {"Mg–Mg": 3.0, "Sr–Mg": 3.6, "Y–Mg": 3.6}, "neighbours": {"Sr": "12 Mg (6 at 3.60, 3 at 3.68 and 3 at 3.83 Å), 3 Sr at 3.93 Å and 1 Y at 4.20 Å", "Y": "18 Mg (6 at 3.60 and 12 at 3.94 Å) and 2 Sr at 4.20 Å", "Mg1": "6 Mg at 3.16 Å and 6 Sr at 3.68 Å [icosahedron]", "Mg2": "9 Mg (6 at 3.00 and 3 at 3.60 Å) and 3 Y at 3.60 Å", "Mg3": "7 Mg at 3.00 to 3.16 Å, 3 Sr (2 at 3.60 and 1 at 3.83 Å) and 2 Y at 3.94 Å [icosahedron]"}, "lowest_mixture_of_other_formulas": [{"formula": "Y2Mg7", "space_group": "Cmcm", "share_of_atoms": 0.375, "formation_energy_eV_per_atom": -0.092, "structure_is_by_analogy": true}, {"formula": "Sr6Mg23", "space_group": "Fm-3m", "share_of_atoms": 0.33, "formation_energy_eV_per_atom": -0.082, "structure_is_from": "the Materials Project"}, {"formula": "SrMg2", "space_group": "P6_3/mmc", "share_of_atoms": 0.295, "formation_energy_eV_per_atom": -0.111, "structure_is_from": "the Materials Project"}], "energy_above_that_mixture_meV_per_atom": 50}, "structure": {"cell": {"a": 6.229, "c": 29.966}, "sites": [["Sr", "6c", 0, 0, 0.1402], ["Y", "3a", 0, 0, 0], ["Mg", "3b", 0, 0, 0.5], ["Mg", "6c", 0, 0, 0.3336], ["Mg", "18h", 0.166, 0.834, 0.2531]], "relaxed_in": "r²SCAN", "before_relaxation": {"source": "a calculated one from the Alexandria database", "space_group": "R-3m", "cell": {"a": 6.217, "c": 30.259}, "sites": [["Sr", "6c", 0, 0, 0.1405], ["Y", "3a", 0, 0, 0], ["Mg", "3b", 0, 0, 0.5], ["Mg", "6c", 0, 0, 0.3336], ["Mg", "18h", 0.1661, 0.8339, 0.2533]]}}, "notes_on_the_results": {"notes": ["No moments survive from a start with parallel spins."]}, "run_times": {"relaxation_and_ground_state": ["The learned potential PET-MAD, first guess at the structure, which DFT may not use (12 atoms): 10 s on 4 vCPUs (Intel Xeon).", "r²SCAN single point, 4 runs (12 atoms): from 10 s (108 k-points, light settings) to 15 s (108 k-points, spin-polarised, light settings) on 4 vCPUs (AMD EPYC), summing to 55 s.", "r²SCAN relaxation (12 atoms, 108 k-points, 5 steps): 9 s on 16 vCPUs (AMD EPYC).", "r²SCAN single point with band energies (12 atoms, 196 k-points, bands at 88 k-points): 11 s on 16 vCPUs (AMD EPYC).", "Together these used 9.7 vCPU-minutes."]}}